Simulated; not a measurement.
{"formula": "Hf4V2Ga3C3", "space_group": "C2/c", "property": "Bader charges", "method": {"name": "r²SCAN, with Bader's analysis of the density", "program": "our DFT code", "known_error": "In our tests on over 100 crystals, our DFT code's and VASP's mean charges of an element differed by 0.01 e in the median, and by about 0.3 e at most, in perchlorates, where our DFT code's match a calculation with all the electrons."}, "notes": ["A Bader charge is not an oxidation state: in a salt it's usually smaller, and in an alloy it also counts how the atoms share the space.", "Our own script averages the atoms' charges, and gives any maximum of the density on a bond between two like atoms of a non-metal or metalloid to those atoms.", "Electrons between the atoms, as in an electride, count as an atom's unless the density has a maximum there.", "The values leave out spin–orbit coupling."], "values": {"mean_charges_e": {"Hf": 1.68, "V": 1.22, "Ga": -0.96, "C": -2.09}, "mean_basin_volumes_Å3": {"Hf": 13.2, "V": 10.0, "Ga": 21.0, "C": 12.7}}, "structure": {"cell": {"a": 9.508, "b": 5.5, "c": 13.682, "beta": 103.38}, "sites": [["Hf", "8f", 0.1157, 0.0798, 0.096], ["Hf", "8f", 0.2159, 0.085, 0.4039], ["V", "8f", 0.0591, 0.4153, 0.9229], ["Ga", "4e", 0, 0.8612, 0.25], ["Ga", "8f", 0.1402, 0.4425, 0.2488], ["C", "4c", 0.25, 0.25, 0], ["C", "8f", 0.0805, 0.2583, 0.5001]], "relaxed_in": "r²SCAN", "starting_structure": "a calculated one from the Open Quantum Materials Database"}, "ground_state": {"method": "r²SCAN", "program": "our DFT code", "energy_above_hull_meV_per_atom": 31, "magnetic_order": "none"}, "run_times": {"this_property": ["Our DFT code, r²SCAN single point with Bader charges (24 atoms, 300 k-points): 98 s on 16 vCPUs (Intel Xeon)."]}}